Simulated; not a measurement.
{"formula": "Hf6C", "space_group": "P-31m", "property": "relaxed structure and formation energy", "method": {"name": "r²SCAN", "program": "dft", "known_error": "On alloys and other crystals with few anions or none in our tests, it missed measured formation enthalpies by 0.05 eV per atom and volumes by 1.5% on average. Its competing phases and elements may have used one too. Put on one zero, their energies agreed within 0.13 meV per atom in nine of ten, but about one magnetic run in fifty ended in another state."}, "notes": ["A learned potential took the relaxation's first steps, and DFT finished it. No distortion of lower symmetry was looked for, except any that an order of spins or orbitals brings, so the crystal may be unstable against one.", "The values with spin–orbit coupling rest on a further run, with no atom moved. All the others leave it out.", "The hull is built from a list of measured and predicted phases of these elements, in the same method. Most of those were relaxed by a learned potential and then loosely by DFT, which in a few left the potential's cell as it was.", "In our tests the cohesive energies of 22 transition metals missed by 0.4 eV per atom on average, and a compound carries its elements' errors in proportion.", "The states at the Fermi level are averaged over about 0.1 eV.", "The formation energy is relative to hcp Hf and graphite.", "Our list of phases has no other structure of this formula, so none was compared."], "values": {"formation_energy_eV_per_atom": -0.281, "energy_above_hull_meV_per_atom": 51, "cohesive_energy_eV_per_atom": 6.82, "band_gap_eV": 0.0, "states_at_fermi_level_per_eV_per_atom": 0.53, "unenhanced_sommerfeld_coefficient_mJ_per_K2_per_mol_of_atoms": 1.24, "density_g_per_cm3": 12.74, "volume_Å3_per_atom": 20.16, "magnetic_order": "none", "formation_energy_with_spin_orbit_eV_per_atom": -0.283, "band_gap_with_spin_orbit_eV": 0.0, "states_at_fermi_level_with_spin_orbit_per_eV_per_atom": 0.52, "dimensions_of_bonding": 3, "is_polar": false, "nearest_neighbours_Å": {"Hf–C": 2.26}, "neighbours": {"Hf": "1 C at 2.26 Å and 12 Hf at 3.14 to 3.29 Å", "C": "6 Hf at 2.26 Å [CHf₆ octahedron]"}, "lowest_mixture_of_other_formulas": [{"formula": "Hf", "share_of_atoms": 0.643}, {"formula": "Hf3C2", "space_group": "Fddd", "share_of_atoms": 0.357, "formation_energy_eV_per_atom": -0.929, "structure_is_from": "Alexandria"}], "energy_above_that_mixture_meV_per_atom": 51}, "structure": {"cell": {"a": 5.597, "c": 5.202}, "sites": [["Hf", "6k", 0.3264, 0, 0.2549], ["C", "1a", 0, 0, 0]], "relaxed_in": "r²SCAN", "before_relaxation": {"source": "a calculated one, made by putting other elements into a structure from the Materials Project or the Crystallography Open Database and relaxing it with the learned potential PET-OMat", "space_group": "P-31m", "cell": {"a": 5.599, "c": 5.185}, "sites": [["Hf", "6k", 0.3277, 0, 0.2551], ["C", "1a", 0, 0, 0]]}}, "notes_on_the_results": {"notes": ["No lower state came from starting with parallel spins."]}, "run_times": {"relaxation_and_ground_state": ["r²SCAN single point, 5 runs (7 atoms): from 11 s (80 k-points, spin-polarised) to 27 s (7×7×7 k-mesh, spin-polarised, light settings) on 4 vCPUs (AMD EPYC), summing to 90 s.", "r²SCAN relaxation (7 atoms, 7×7×7 k-mesh, 5 steps): 23 s on 4 vCPUs (AMD EPYC).", "r²SCAN single point with band energies (7 atoms, 392 k-points, bands at 216 k-points): 10 s on 16 vCPUs (AMD EPYC).", "r²SCAN single point with density of states (7 atoms, 150 k-points, 1,200-point k-mesh for the density of states): 14 s on 4 vCPUs (AMD EPYC).", "r²SCAN+SOC single point with density of states (7 atoms, 150 k-points, 1,200-point k-mesh for the density of states): 17 s on 16 vCPUs (AMD EPYC).", "Together these used 16 vCPU-minutes."]}}